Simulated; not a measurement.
{"formula": "BaCuMnSe3", "space_group": "P2_1/m", "property": "band gap", "method": {"name": "HSE06, without phonons or spin–orbit coupling", "program": "dft", "known_error": "In our tests HSE06 and r²SCAN disagreed on which magnets are half-metals, as on Co₂MnSi and Co₂FeSi, and we have no test of one spin's gap against measurement."}, "notes": ["HSE06 exaggerates a metal's splitting of the spins, and can make a half-metal of one that really has no such gap, or no moments.", "The calculation keeps the crystal's symmetry, so it could miss a gap that needs orbitals or charges to order, or atoms to pair.", "The remaining notes are on the crystal's structure and ground state.", "Without a U, r²SCAN can turn an insulating sulfide or selenide with moments into a metal, as r²SCAN did GaV₄S₈ in our tests, though most such metals had no gap in HSE06 either.", "r²SCAN can give a metal moments that are too large, or that the real one lacks, and can choose the wrong order."], "structure": {"cell": {"a": 8.338, "b": 4.06, "c": 9.042, "beta": 108.51}, "sites": [["Ba", "2e", 0.2093, 0.25, 0.2499], ["Cu", "2e", 0.0755, 0.25, 0.5872], ["Mn", "2e", 0.6768, 0.25, 0.1477], ["Se", "2e", 0.1135, 0.25, 0.8662], ["Se", "2e", 0.5392, 0.25, 0.8544], ["Se", "2e", 0.7673, 0.25, 0.4477]], "relaxed_in": "r²SCAN", "starting_structure": "a calculated one from the Alexandria database"}, "values": {"band_gap_eV": 0.0, "gap_of_one_spin_eV": 1.86}, "ground_state": {"method": "r²SCAN", "program": "dft", "energy_above_hull_meV_per_atom": 57, "band_gap_eV": 0.0, "magnetic_order": "ferromagnetic"}, "notes_on_the_results": {"notes": ["It is a half-metal in HSE06: the minority spin has a gap of 1.86 eV, with the Fermi level about 0.2 eV above the gap's lower edge.", "In r²SCAN it isn't a half-metal."]}, "run_times": {"this_property": ["HSE06 single point with band energies, 2 runs (12 atoms, 48 k-points, bands at 12 k-points, spin-polarised): 3.4 to 3.5 min each on 16 vCPUs (Intel Xeon).", "PBEsol+U single point, 2 runs (12 atoms, 12 k-points, spin-polarised): 12 to 15 s each on 4 vCPUs (Intel Xeon).", "PBEsol+U search for the lowest filling of the orbitals (12 atoms, 12 k-points, spin-polarised, light settings): 25 s on 4 vCPUs (Intel Xeon).", "Together these used 1.9 vCPU-hours."]}}